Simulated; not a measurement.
{"formula": "CaP", "space_group": "P-62m", "property": "quasiparticle band gap", "method": {"name": "G₀W₀ from r²SCAN, without phonons or spin–orbit coupling", "program": "dft", "known_error": "In our tests on 44 semiconductors without heavy atoms, none an oxide, G₀W₀ from r²SCAN missed the measured band gap by 0.15 eV on average, and was more often too wide."}, "notes": ["The DFT code gives the quasiparticle levels, and our own scripts extrapolate them in plane waves and k-points and interpolate them onto a denser mesh of k-points."], "values": {"band_gap_eV": 1.45, "gap_type": "indirect", "valence_top_at": "Γ", "conduction_bottom_at": "A", "least_direct_gap_eV": 2.13, "least_direct_gap_at": "Γ", "numerical_error_eV": 0.1, "quasiparticle_weight_at_valence_top": 0.76, "quasiparticle_weight_at_conduction_bottom": 0.77, "gap_between_the_same_states_in_r²SCAN_eV": 0.61, "gap_between_the_same_states_with_bare_exchange_eV": 6.0}, "structure": {"cell": {"a": 7.638, "c": 5.724}, "sites": [["Ca", "3f", 0.3083, 0, 0], ["Ca", "3g", 0.6428, 0, 0.5], ["P", "2e", 0, 0, 0.3042], ["P", "4h", "1/3", "2/3", 0.2007]], "relaxed_in": "r²SCAN", "starting_structure": "a calculated one from the Materials Project"}, "ground_state": {"method": "r²SCAN", "program": "dft", "energy_above_hull_meV_per_atom": 0, "band_gap_eV": 0.61, "magnetic_order": "none"}, "notes_on_the_results": {"notes": ["On 80 k-points, with the screening and the empty bands cut off at 100 eV, G₀W₀'s gap is an unconverged 1.44 eV. Extrapolating the mesh, from 27 and 80 points, changes that by −0.01 eV. Extrapolating the basis, by runs with harder PAW files and cutoffs of up to 260 eV on a coarser mesh, and by a remainder that is fitted to higher cutoffs in small cells, changes it by +0.02 eV. An edge lies between the mesh's points, where the correction is interpolated. The numerical error is about ±0.10 eV, mostly from interpolating between the mesh's k-points."]}, "run_times": {"this_property": ["G₀W₀@r²SCAN quasiparticle energies with their ground state, 4 runs (12 atoms): from 11 s (2 k-points, 702 bands, 100 eV screening cutoff) to 56 s (3×3×3 k-mesh, 702 bands, 100 eV screening cutoff) on 4 vCPUs (AMD EPYC), summing to 1.9 min.", "G₀W₀@r²SCAN quasiparticle energies with their ground state, 2 runs (12 atoms): 32 s (2 k-points, 2,798 bands, 260 eV screening cutoff) and 47 s (80 k-points, 702 bands, 100 eV screening cutoff) on 16 vCPUs (AMD EPYC).", "r²SCAN single point with band energies (12 atoms, 96 k-points, bands at 12 k-points): 12 s on 4 vCPUs (AMD EPYC).", "Together these used 30 vCPU-minutes."]}}